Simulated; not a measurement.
{"formula": "Li2CePN", "space_group": "I4/mcm", "property": "electric field gradients and quadrupole couplings", "method": {"name": "r²SCAN", "program": "dft", "known_error": "In our tests on 74 crystals, 83 quadrupole couplings of various elements lay typically 10% from the measured ones, and within 25% four times in five, though small ones can be far off."}, "notes": ["The gradients are for atoms at rest. Vzz is the tensor's principal value of largest size. A coupling is the size of eQVzz/h, for the isotope's tabulated quadrupole moment Q (Stone, IAEA, INDC(NDS)-0833, 2021).", "Spin–orbit coupling is left out, which can move the gradients at and beside Ce. In our tests it moved some heavy elements' by next to nothing, and Bi's in Bi₂Se₃ by over half."], "values": {"sites": {"Li": {"Vzz_1e21_V_per_m2": -0.199, "asymmetry": 0.14, "isotope": "7Li", "quadrupole_coupling_size_MHz": 0.193, "highest_NQR_line_MHz": 0.097}, "Ce": {"Vzz_1e21_V_per_m2": null}, "P": {"Vzz_1e21_V_per_m2": -0.24, "asymmetry": 0.0}, "N": {"Vzz_1e21_V_per_m2": -1.61, "asymmetry": 0.0, "Vzz_axis": "along c (towards a neighbouring Ce)", "isotope": "14N", "quadrupole_coupling_size_MHz": 0.797, "highest_NQR_line_MHz": 0.598}}}, "structure": {"cell": {"a": 5.923, "c": 8.881}, "sites": [["Li", "8h", 0.1667, 0.6667, 0], ["Ce", "4a", 0, 0, 0.25], ["P", "4b", 0, 0.5, 0.25], ["N", "4c", 0, 0, 0]], "relaxed_in": "r²SCAN", "starting_structure": "a calculated one from the Alexandria database"}, "ground_state": {"method": "r²SCAN", "program": "dft", "energy_above_hull_meV_per_atom": 51, "magnetic_order": "none"}, "notes_on_the_results": {"notes": ["In 10²¹ V/m², Vzz comes out as −25.8 (asymmetry 0.00) at Ce. That isn't given as a value, since the f shell may be partly filled, and this calculation can't be relied on for which of its orbitals are filled.", "By Löwdin's projections, N's p orbital along the axis of Vzz holds 1.31 electrons, and the two across it 1.45 each on average. These counts move charge from anions to cations, so they compare only between sites with like neighbours, and to about 0.03 electron. In our tests an imbalance of under 0.2 electron followed the gradient poorly.", "The remaining notes are on the crystal's structure and ground state.", "At its size, the gap in r²SCAN is typically 20 to 40% too narrow, by our tests, and can be under half the real one."]}, "run_times": {"this_property": ["r²SCAN single point with electric field gradients (10 atoms, 245 k-points): 20 s on 4 vCPUs (Intel Xeon).", "r²SCAN single point (10 atoms, 245 k-points): 18 s on 4 vCPUs (Intel Xeon).", "Together these used 2.5 vCPU-minutes."]}}